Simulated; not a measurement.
{"formula": "BaYAuSe2S", "space_group": "Cmcm", "property": "band gap", "method": {"name": "HSE06, without phonons or spin–orbit coupling, but for the values that name the coupling", "program": "dft", "known_error": "In our tests on 150 semiconductors to which it gave 1 to 4 eV, HSE06 missed the measured gap by 0.3 eV on average, and was up to about 1 eV too narrow in ionic ones."}, "notes": ["HSE06's band edges were sought on its k-mesh, at points where the ground state's bands lie at or near their edges, and where its own levels pointed to a narrower gap. So a place that symmetry doesn't fix is usually taken from those bands, and is only rough.", "The change that spin–orbit coupling makes to the gap is from HSE06 made self-consistent with it.", "Coordinates of k are in the reciprocal axes of the conventional cell."], "values": {"band_gap_eV": 1.97, "gap_type": "indirect", "valence_top_at": "Γ", "conduction_bottom_at": "zone-boundary point k = (0, 1, 0)", "least_direct_gap_eV": 2.35, "least_direct_gap_at": "near k = (0, 0.67, 0)", "band_gap_with_spin_orbit_eV": 1.93, "least_direct_gap_with_spin_orbit_eV": 2.31}, "structure": {"cell": {"a": 4.178, "b": 13.93, "c": 10.431}, "sites": [["Ba", "4c", 0, 0.2577, 0.25], ["Y", "4a", 0, 0, 0], ["Au", "4c", 0, 0.5316, 0.25], ["Se", "8f", 0, 0.3593, 0.5491], ["S", "4c", 0, 0.9264, 0.25]], "relaxed_in": "r²SCAN+rVV10", "starting_structure": "a calculated one from the Open Quantum Materials Database"}, "ground_state": {"method": "r²SCAN+rVV10", "program": "dft", "energy_above_hull_meV_per_atom": 28, "band_gap_eV": 1.5, "band_gap_with_spin_orbit_eV": 1.47, "magnetic_order": "none"}, "run_times": {"this_property": ["HSE06 single point with band energies, 2 runs (12 atoms): 21 s (12 k-points, bands at 1 k-point) and 56 s (81 k-points, bands at 3 k-points) on 16 vCPUs (AMD EPYC).", "HSE06+SOC single point with band energies (12 atoms, 12 k-points, bands at 1 k-point): 1.9 min on 16 vCPUs (AMD EPYC).", "Together these used 51 vCPU-minutes."]}}